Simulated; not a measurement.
{"material": "amorphous SiO₂/largely crystalline HfO₂ with an oxide layer of 50% Ga and 50% Nb", "family": "dipole layers between amorphous silica and largely crystalline hafnia", "design": {"dopant": "Ga", "codopant": "Nb", "share": 50}, "added_cations_1e14_per_cm2": {"Ga": 3.63, "Nb": 3.63}, "method": "Learned potentials made this structure. NEP89 quenched the two films, and PET-MAD relaxed them, and then, with every mass set to 25 u, melted the middle of the stack at 5000 K, held it at 3200 K for 4.5 ps, cooled it to 1400 K in 9 ps and then to 100 K, and relaxed it. r²SCAN at 500 eV (PAW, Γ point, dipole correction) then relaxed it for up to 12 steps, towards 0.12 eV/Å. Atoms tagged 0 stayed where the potentials put them, and those tagged 2 moved as one body. The undoped stacks' and crystalline oxides' values were calculated beforehand in the DFT code, with the same PAW files. A threshold shift is the vacuum step of a blank, which is the same stack with a layer of HfO₂, less this stack's.", "check_against_measurements": "This method missed its check: for six elements, differences between mean shifts were 0.32 V off, where 0.25 was allowed and predicting no change gives 0.44. That supports a large change's direction, and not its size. The other quantities are unchecked. No measured shift was compared for Ga. No measured shift was compared for Nb.", "limits": "There is no silicon channel, gate metal or fixed charge, and the layer was put at the interface by hand. The potentials have no explicit long-range electrostatics. PET-MAD's energies favour large dipoles more than r²SCAN's do, so it probably exaggerates differences between layers. The slab's free faces can set its gap. The melt's height is fixed by an assumed volume for each oxide, which the added thickness mostly repeats.", "note": "This is one small glass. Its step scatters from glass to glass by 0.6 to 1.2 V, depending on the layer, so only the mean of many is a prediction. A state's shares are as the DFT code divides it among the atoms, and another division would give other shares.", "zero_of_the_shifts": "The blank only adds HfO₂ to HfO₂, which should shift nothing, yet its vacuum step lies 0.26 ± 0.05 V from that of the stack with no layer, for an unknown cause. So the zero of these shifts is unsure by about that much, and those from the blank were mostly more negative than the measured ones. This layer's mean shift is negative from the blank and positive from the stack with no layer, so the calculation doesn't show which way it moves a threshold.", "threshold_shift_of_all_cells_V": {"mean": -0.053, "standard_error": 0.07, "cells": 127, "mean_from_the_stack_with_no_layer": 0.209}, "r2SCAN": {"vacuum_step_hafnia_less_silica_eV": -0.777, "slab_gap_eV": 3.17, "highest_filled_state_shares": {"O": 0.94, "Si": 0.0, "Hf": 0.05, "Nb": 0.0, "Ga": 0.0}, "lowest_empty_state_shares": {"O": 0.31, "Si": 0.0, "Hf": 0.05, "Nb": 0.64, "Ga": 0.0}, "threshold_shift_V": -0.221, "largest_force_left_eV_per_angstrom": 0.039, "dopants": {"Ga": {"effective_coordination_number": 3.93, "oxygen_bond_angstrom": 1.844, "share_of_its_oxygens_on_Si": 0.33, "share_of_its_oxygens_on_Hf": 0.2}, "Nb": {"effective_coordination_number": 4.62, "oxygen_bond_angstrom": 1.918, "share_of_its_oxygens_on_Si": 0.15, "share_of_its_oxygens_on_Hf": 0.55}}, "Si_O_Si_bridges": 44, "oxygens_on_one_Si": 8, "O_O_bonds": 0}, "structure_from_the_learned_potentials": {"cell_angstrom": [10.5, 10.5, 30.0], "elements": "O O Si Si Si Si O Si O O O Si O O O O O O O O Si Si Si Si O O O O O O O Si O O O O O O Si O Si O O O Si Si Si Si O O Si Si Si O O O Si O O O O O O Si Si Si O O O O O O Hf O O O Hf O Hf O O Hf Hf O Hf O O O O Hf O Hf Hf O O O O O O O O O O O O O O O O Hf O O Hf Hf O Hf O O O O Hf Hf Hf O Hf Hf Hf Hf O O O O O O Hf O O O O Hf Hf O O Hf O O Nb O Nb O O Ga Ga Ga O O O O O Nb O O O O Ga Nb O O", "tags": "010000111110011101010010010000100010011011011011111011111011000100110000112111222221222122211122112221212111111212222112121212211211222112112121111111111111111111111111", "positions_angstrom": [[1.488, 1.186, 7.299], [3.635, 0.943, 10.729], [5.208, 3.607, 6.643], [2.001, 6.512, 8.864], [0.108, 1.765, 7.994], [2.524, 10.424, 7.073], [10.487, 3.604, 11.593], [7.222, 0.389, 12.592], [2.545, 3.663, 11.037], [4.035, 8.058, 14.066], [6.407, 1.769, 12.356], [10.142, 4.735, 8.293], [2.964, 9.984, 8.592], [7.508, 7.916, 10.68], [5.333, 9.453, 10.104], [6.333, 9.655, 13.271], [0.076, 7.246, 5.5], [8.831, 7.82, 12.949], [6.92, 10.474, 6.512], [3.373, 5.841, 12.51], [5.449, 0.636, 6.846], [6.545, 5.991, 6.785], [3.788, 4.605, 11.545], [3.738, 6.014, 6.508], [5.057, 3.62, 8.26], [6.485, 3.62, 10.217], [7.717, 6.801, 6.029], [5.443, 2.107, 6.166], [2.614, 6.814, 5.675], [1.752, 9.341, 6.141], [2.069, 7.183, 10.333], [5.653, 4.68, 9.323], [9.348, 0.839, 7.484], [1.266, 7.563, 7.868], [4.278, 5.669, 14.922], [9.539, 5.99, 7.473], [3.376, 6.123, 8.093], [2.109, 9.458, 11.646], [9.171, 4.415, 11.119], [9.103, 8.836, 6.614], [4.419, 6.503, 13.578], [0.62, 1.99, 9.586], [10.342, 3.314, 7.513], [8.462, 0.639, 13.583], [6.466, 3.293, 11.808], [9.23, 7.217, 6.429], [2.719, 0.423, 12.016], [10.17, 7.071, 13.797], [4.499, 5.294, 10.254], [9.106, 4.286, 9.489], [1.186, 2.703, 10.988], [4.172, 0.146, 9.471], [1.25, 8.123, 11.381], [7.959, 3.919, 12.105], [9.331, 6.022, 11.235], [10.242, 8.418, 10.762], [8.959, 7.566, 11.27], [7.96, 9.428, 8.709], [1.513, 1.498, 12.038], [7.651, 10.423, 11.099], [6.523, 4.466, 6.217], [3.907, 4.44, 6.08], [3.986, 0.092, 6.326], [6.982, 9.362, 10.051], [1.427, 7.761, 6.251], [8.323, 10.082, 7.282], [5.015, 3.838, 12.327], [0.912, 7.408, 12.807], [5.176, 6.732, 6.318], [1.083, 5.178, 8.904], [6.45, 5.825, 8.435], [5.37, 0.556, 8.465], [7.555, 1.618, 20.336], [7.646, 5.857, 18.837], [7.449, 4.289, 22.678], [9.18, 5.62, 20.863], [5.889, 9.521, 18.026], [5.738, 8.305, 19.884], [7.45, 8.07, 24.057], [0.455, 6.823, 22.476], [3.95, 4.295, 22.688], [5.7, 5.406, 22.961], [3.948, 8.073, 24.063], [7.942, 3.324, 15.152], [5.7, 0.161, 22.97], [0.45, 4.294, 22.687], [9.199, 1.524, 24.45], [4.545, 3.182, 19.58], [2.199, 1.529, 24.457], [3.949, 2.825, 24.081], [5.7, 1.526, 24.448], [0.62, 7.079, 20.412], [7.358, 7.058, 20.384], [0.178, 6.008, 18.712], [2.2, 9.221, 24.494], [2.2, 3.973, 24.5], [0.085, 3.645, 16.252], [9.62, 1.089, 16.347], [9.196, 3.969, 24.499], [0.452, 9.548, 22.678], [3.942, 1.576, 22.494], [7.763, 8.338, 18.002], [2.198, 6.779, 24.441], [5.068, 1.85, 16.855], [7.448, 1.571, 22.492], [9.145, 0.333, 20.786], [3.274, 9.938, 16.076], [3.722, 5.99, 18.928], [3.645, 0.361, 13.336], [3.955, 6.014, 16.824], [2.288, 2.911, 20.835], [3.938, 6.824, 22.477], [9.221, 9.716, 18.973], [0.452, 8.071, 24.062], [5.702, 9.217, 24.489], [2.2, 0.167, 22.975], [7.45, 9.544, 22.671], [9.265, 8.183, 20.301], [7.394, 3.125, 18.871], [3.948, 9.548, 22.678], [3.769, 1.358, 20.308], [0.45, 2.824, 24.082], [2.645, 4.137, 19.282], [9.201, 6.774, 24.429], [0.621, 1.815, 20.383], [9.2, 5.405, 22.961], [2.199, 5.411, 22.966], [4.049, 7.202, 20.416], [5.722, 0.811, 20.858], [5.703, 3.971, 24.5], [3.571, 4.131, 17.351], [2.095, 0.365, 20.886], [5.698, 6.777, 24.428], [0.451, 1.576, 22.495], [7.45, 2.822, 24.078], [2.057, 5.552, 20.805], [5.346, 7.587, 17.266], [9.198, 9.214, 24.487], [5.727, 5.91, 20.908], [5.561, 3.397, 17.845], [9.201, 0.161, 22.97], [0.02, 0.789, 18.689], [7.448, 6.818, 22.474], [9.162, 4.424, 19.272], [2.025, 6.682, 16.668], [2.257, 8.117, 20.265], [4.45, 9.75, 14.737], [9.867, 5.515, 13.938], [0.586, 2.076, 17.13], [0.155, 8.601, 17.945], [4.281, 0.021, 18.68], [7.0, 7.93, 13.582], [8.603, 1.683, 15.012], [9.261, 4.539, 15.336], [7.432, 0.23, 18.776], [1.971, 1.605, 16.086], [9.256, 2.885, 20.587], [0.528, 3.442, 18.852], [6.035, 5.158, 16.9], [0.265, 7.055, 16.998], [10.344, 7.771, 15.228], [2.435, 1.898, 18.572], [5.891, 6.672, 12.928], [7.33, 7.377, 15.286], [3.43, 1.027, 17.188], [7.162, 6.729, 16.999], [5.88, 9.887, 15.983], [9.049, 5.874, 16.68]]}, "structure_after_r2SCAN": {"cell_angstrom": [10.5, 10.5, 30.0], "elements": "O O Si Si Si Si O Si O O O Si O O O O O O O O Si Si Si Si O O O O O O O Si O O O O O O Si O Si O O O Si Si Si Si O O Si Si Si O O O Si O O O O O O Si Si Si O O O O O O Hf O O O Hf O Hf O O Hf Hf O Hf O O O O Hf O Hf Hf O O O O O O O O O O O O O O O O Hf O O Hf Hf O Hf O O O O Hf Hf Hf O Hf Hf Hf Hf O O O O O O Hf O O O O Hf Hf O O Hf O O Nb O Nb O O Ga Ga Ga O O O O O Nb O O O O Ga Nb O O", "tags": "010000111110011101010010010000100010011011011011111011111011000100110000112111222221222122211122112221212111111212222112121212211211222112112121111111111111111111111111", "positions_angstrom": [[1.488, 1.186, 7.299], [3.632, 0.988, 10.697], [5.208, 3.607, 6.643], [2.001, 6.512, 8.864], [0.108, 1.765, 7.994], [2.524, 10.424, 7.073], [10.479, 3.662, 11.578], [7.237, 0.458, 12.567], [2.542, 3.707, 11.029], [3.999, 8.191, 13.952], [6.439, 1.851, 12.371], [10.142, 4.735, 8.293], [2.964, 9.984, 8.592], [7.499, 7.97, 10.69], [5.319, 9.47, 10.114], [6.332, 9.736, 13.222], [0.076, 7.246, 5.5], [8.811, 7.887, 12.916], [6.92, 10.474, 6.512], [3.346, 5.898, 12.479], [5.449, 0.636, 6.846], [6.545, 5.991, 6.785], [3.782, 4.65, 11.547], [3.738, 6.014, 6.508], [5.057, 3.62, 8.26], [6.48, 3.625, 10.22], [7.717, 6.801, 6.029], [5.443, 2.107, 6.166], [2.614, 6.814, 5.675], [1.752, 9.341, 6.141], [2.045, 7.208, 10.324], [5.653, 4.68, 9.323], [9.348, 0.839, 7.484], [1.266, 7.563, 7.868], [4.18, 5.847, 14.912], [9.539, 5.99, 7.473], [3.376, 6.123, 8.093], [2.123, 9.512, 11.601], [9.173, 4.49, 11.108], [9.103, 8.836, 6.614], [4.368, 6.618, 13.537], [0.612, 2.023, 9.58], [10.342, 3.314, 7.513], [8.496, 0.703, 13.535], [6.469, 3.368, 11.824], [9.23, 7.217, 6.429], [2.706, 0.485, 11.981], [10.142, 7.18, 13.786], [4.501, 5.311, 10.244], [9.095, 4.315, 9.484], [1.177, 2.757, 10.974], [4.172, 0.146, 9.471], [1.244, 8.183, 11.361], [7.944, 4.05, 12.093], [9.368, 6.097, 11.182], [10.242, 8.497, 10.736], [8.966, 7.634, 11.249], [7.96, 9.428, 8.709], [1.492, 1.546, 12.015], [7.634, 10.504, 11.056], [6.523, 4.466, 6.217], [3.907, 4.44, 6.08], [3.986, 0.092, 6.326], [6.971, 9.404, 10.048], [1.427, 7.761, 6.251], [8.323, 10.082, 7.282], [5.012, 3.901, 12.337], [0.896, 7.511, 12.804], [5.176, 6.732, 6.318], [1.083, 5.178, 8.904], [6.45, 5.825, 8.435], [5.37, 0.556, 8.465], [7.36, 1.799, 20.316], [7.488, 6.049, 18.806], [7.249, 4.493, 22.66], [8.979, 5.804, 20.839], [5.748, 9.7, 17.977], [5.574, 8.478, 19.83], [7.25, 8.274, 24.039], [0.254, 7.027, 22.457], [3.749, 4.498, 22.669], [5.5, 5.609, 22.943], [3.748, 8.277, 24.044], [7.925, 3.41, 15.028], [5.5, 0.365, 22.951], [0.249, 4.498, 22.669], [8.999, 1.728, 24.432], [4.352, 3.35, 19.56], [1.998, 1.733, 24.439], [3.749, 3.029, 24.063], [5.5, 1.73, 24.429], [0.442, 7.269, 20.396], [7.188, 7.234, 20.368], [0.011, 6.172, 18.706], [2.0, 9.425, 24.476], [1.999, 4.177, 24.482], [0.007, 3.758, 16.228], [9.529, 1.183, 16.348], [8.996, 4.173, 24.481], [0.252, 9.752, 22.659], [3.742, 1.78, 22.476], [7.61, 8.516, 17.934], [1.998, 6.982, 24.422], [4.928, 1.994, 16.838], [7.248, 1.775, 22.474], [8.944, 0.518, 20.761], [3.216, 10.036, 16.023], [3.548, 6.189, 18.901], [3.622, 0.481, 13.303], [3.808, 6.195, 16.806], [2.108, 3.086, 20.797], [3.737, 7.028, 22.458], [9.05, 9.903, 18.941], [0.251, 8.275, 24.044], [5.501, 9.421, 24.471], [1.999, 0.371, 22.957], [7.249, 9.748, 22.653], [9.08, 8.37, 20.262], [7.194, 3.309, 18.864], [3.748, 9.752, 22.659], [3.579, 1.528, 20.279], [0.249, 3.028, 24.064], [2.458, 4.323, 19.264], [9.0, 6.978, 24.411], [0.421, 2.009, 20.381], [8.999, 5.609, 22.943], [1.999, 5.615, 22.948], [3.88, 7.393, 20.392], [5.529, 0.988, 20.832], [5.502, 4.175, 24.482], [3.415, 4.312, 17.338], [1.901, 0.558, 20.863], [5.498, 6.981, 24.41], [0.251, 1.78, 22.476], [7.249, 3.026, 24.06], [1.861, 5.734, 20.783], [5.202, 7.757, 17.21], [8.998, 9.418, 24.469], [5.54, 6.106, 20.883], [5.364, 3.56, 17.829], [9.001, 0.365, 22.952], [-0.138, 0.96, 18.695], [7.248, 7.021, 22.455], [8.98, 4.601, 19.251], [1.868, 6.82, 16.658], [2.079, 8.296, 20.249], [4.407, 9.863, 14.698], [9.855, 5.623, 13.932], [0.494, 2.202, 17.126], [-0.005, 8.761, 17.93], [4.118, 0.166, 18.642], [6.956, 8.002, 13.52], [8.6, 1.772, 14.956], [9.191, 4.664, 15.319], [7.259, 0.415, 18.745], [1.848, 1.685, 16.046], [9.063, 3.074, 20.566], [0.368, 3.605, 18.837], [5.895, 5.307, 16.89], [0.114, 7.21, 16.992], [10.242, 7.913, 15.204], [2.277, 2.06, 18.506], [5.847, 6.734, 12.886], [7.212, 7.477, 15.237], [3.296, 1.143, 17.148], [7.014, 6.883, 16.967], [5.833, 10.05, 15.922], [8.921, 5.988, 16.66]]}, "run_times": ["melt and quench of 2 cells with the learned potential PET-MAD, 64 runs (168 atoms): 3,096 to 5,842 s each on 4 vCPUs (AMD EPYC, Intel Xeon).", "r²SCAN relaxation, 127 runs (168 atoms): 116 to 860 s each on 16 vCPUs (AMD EPYC, Intel Xeon).", "HSE06 single point, 4 runs (168 atoms): 423 to 811 s each on 16 vCPUs (AMD EPYC, Intel Xeon)."]}